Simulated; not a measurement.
{"film": "amorphous In–Ga–Zn oxide (In:Ga:Zn = 4:1:1)", "defect": "one H in an oxygen vacancy", "method": "Plane-wave PAW DFT in VASP 6.6.1, with the potentials In_d, Ga_d_GW, Zn, O and H, at 450 eV, in a periodic amorphous cell of about 72 metal atoms, made self-consistent at the one k-point (¼, ¼, ¼). Each run begins with a rough one in PBEsol, which in a charged cell gives a BRMIX warning, as it starts from neutral atoms. Every run is a single point at a structure that r²SCAN relaxed in our DFT code, in a cell that a learned potential had quenched. A defect's structure is a minimum from a search about one site. It needn't be the lowest there, nor its charge the stable one. The cell has one defect for about 100 O, and a uniform background cancels any charge. Its O are matched to the perfect film's by the least movement, which also names any vacant site, and a distance from the defect is from the nearest of that site and its H. r²SCAN and LAK are meta-GGAs, and HSE06 is a screened hybrid. A hyperfine coupling, as ESR or ENDOR sees it, is between the cell's one unpaired electron and a nucleus, with the atoms at rest, scalar relativity and no spin–orbit coupling. It has an isotropic (Fermi contact) part and a dipolar one, and its principal values include both. The core's polarisation is included for O, and left out for the metals. The nuclear g-factors are 5.586 for ¹H, −0.758 for ¹⁷O, 1.231 for ¹¹⁵In, 1.344 for ⁶⁹Ga and 0.350 for ⁶⁷Zn, from PySCF's table. An atom's spin is that within its own sphere, so the atoms' spins add up to less than one, and H's small sphere holds only about 37% of a neutral H atom's. The spread is the share of the atoms over which the spin lies, by the participation ratio of their spins' sizes. The pattern's standard deviation is that in field of all the ESR lines together, resolved splittings included, from the couplings of all the cell's In, Ga and H, taken as those isotopes, over all directions, at a g of 2 and in a much greater field. It isn't one line's width, and where one nucleus gives most of it, ESR may see separate lines. In, Ga and Zn count as bonded to O within 2.65, 2.35 and 2.5 Å, and to H within 2.45, 2.2 and 2.25, and H to O within 1.3.", "film's_making": "The film is modelled by 7 cubic, periodic and stoichiometric cells of 174 atoms, with no surface and no hydrogen of their own. A learned potential cooled each from a melt, at 10 K/ps from 1,900 to 700 K, at no pressure. 1 more of this film's cells was dropped for beginning to crystallise. r²SCAN relaxed the cells to zero pressure, though a cube keeps a shear stress of about 1 GPa, and aged them: it put a vacancy (neutral, and +2) or a proton at each O, or a hydride beside each metal atom, relaxed, undid that and relaxed again, and kept any form that was over 0.04 eV lower with no O–O or metal–metal bond. A wider search can still find lower ones. A sputtered or ALD film isn't made so, and its structure may differ.", "known_errors": "Such a form is almost never the stable one, and many sites have none. Of about 2,100, 99% lay over the mean of the two neighbouring charges in HSE06, and a neutral H atom by 1.7 to 3.2 eV. In eight small radicals in r²SCAN, each element's largest principal values were on average within 3% of those of PySCF with all electrons. In another, whose spin lies in a p orbital of O, r²SCAN's isotropic part there was 50% too large, and HSE06's 4%. At a Zn with spin in its d shell, the core's term that is left out can exceed the isotropic coupling. In six defects' cells in r²SCAN, four k-points moved the largest isotropic coupling by at most 3%, though in three the gap closed, so a larger cell, which wasn't tried, might not hold the electron so. LAK's and HSE06's values are at r²SCAN's structure, and would differ at their own. No second code has repeated a film.", "lab_check": "Against the largest principal values at ten nuclei, of interstitial Zn in ZnSe, H in CaF₂, muonium in MgO and the radicals ZnH, GaO and InO, HSE06's median miss was 5%, with eight within 30%, which passes our bars of 15% and three quarters. r²SCAN's was 5%, and LAK's 6%. But the only Ga and In among them, in GaO and InO, were 46 and 68% too small in HSE06, 30 and 44% in r²SCAN, and 10 and 12% in LAK. We found no measured coupling of a vacancy, or in a film.", "series": "Hyperfine couplings: single H atoms in oxygen vacancies in amorphous In–Ga–Zn oxide (In:Ga:Zn = 4:1:1)", "cell": {"name": "cell 7, site 106", "atoms_with_no_defect": "In48 Ga12 Zn12 O102", "side_Å": 13.24, "film's_density_g/cm³": 6.37}, "charge": "0", "hydrogen_is": "H on metal", "metals_about_the_vacant_site_in_the_perfect_film": "In3", "atoms_within_4_Å_of_the_defect_or_described_below,_by_their_numbers_in_this_cell,_xyz_in_Å": "the vacant site: 0.27 -0.42 0.15; H 173: 0.00 0.00 0.00; Ga 51: 0.66 0.90 -1.31; In 16: -1.64 0.40 1.20; In 19: 1.45 0.90 1.60; O 156: 1.80 1.84 -0.23; In 18: 0.40 -2.19 -1.78; O 115: -0.41 1.89 2.11; O 113: -1.60 -1.55 2.09; O 72: -2.88 -0.58 -0.19; O 122: 0.97 -0.71 3.01; O 133: -2.16 2.17 0.09; O 132: -0.31 1.99 -2.42; O 96: -1.14 -1.05 -2.74; O 135: -0.87 -3.39 -0.48; O 93: 3.34 -0.07 1.46; In 27: -2.63 -2.60 0.56; In 43: 0.00 -2.60 3.11; O 98: 2.19 -1.71 -2.83; O 79: 1.21 -3.71 1.75; Ga 57: -1.48 3.35 1.34; In 31: -2.29 2.57 -1.89; O 136: 1.81 -3.80 -1.24", "about_this_form": ["This form is a minimum in r²SCAN, but not in HSE06. Relaxing it in HSE06 in our DFT code led to another structure, with a move of 0.5 Å and a formation energy about 0.1 eV lower. All values here, HSE06's included, are at r²SCAN's structure.", "A wider search in r²SCAN has since found a lower form at this site and charge.", "This form is a separate and much higher structure, and not the next lower charge's form with one electron fewer.", "In r²SCAN this form's highest filled level lies over the conduction edge or within 0.3 eV of it, so in a larger cell the band may take its electrons."], "electrons": "one more than O²⁻, OH⁻, H⁻ and H₂ need", "spin's_spread": {"r²SCAN": 0.039, "LAK": 0.037, "HSE06": 0.035}, "atom_with_the_most_spin_in_its_sphere": {"r²SCAN": "Ga 51", "LAK": "Ga 51", "HSE06": "Ga 51"}, "nuclei,_which_are_any_H_and_the_atoms_with_the_most_spin_or_contact_density": [{"nucleus": "¹H of atom 173", "neighbours_(and_how_many_O_each_metal_has)": "Ga at 1.72 Å (2 O), In at 2.07 Å (5 O), In at 2.34 Å (5 O); nearest O at 2.58 and 2.86 Å", "spin_in_s,_p_and_d": {"r²SCAN": "0.025 0.001 0.000", "LAK": "0.022 0.002 0.000", "HSE06": "0.023 0.002 0.000"}, "isotropic_coupling_MHz": {"r²SCAN": 102, "LAK": 89, "HSE06": 91}, "principal_values_MHz": {"r²SCAN": [97, 97, 111], "LAK": [83, 85, 100], "HSE06": [86, 87, 101]}}, {"nucleus": "⁶⁹Ga of atom 51", "neighbours": "O at 1.82 and 1.83 Å; H at 1.72 Å; nearest metal In at 3.02 Å", "from_the_defect_Å": 1.72, "in_the_perfect_film": "O at 1.84, 1.85, 1.85 and 1.88 Å; nearest metal In at 3.06 Å", "moved_from_there_Å": 2.52, "spin_in_s,_p_and_d": {"r²SCAN": "0.104 0.111 0.005", "LAK": "0.111 0.114 0.004", "HSE06": "0.108 0.113 0.007"}, "isotropic_coupling_MHz": {"r²SCAN": 2039, "LAK": 2194, "HSE06": 2098}, "principal_values_MHz": {"r²SCAN": [1964, 1970, 2183], "LAK": [2115, 2118, 2349], "HSE06": [2021, 2027, 2246]}}, {"nucleus": "¹⁷O of atom 98", "neighbours_(and_how_many_O_each_metal_has)": "In at 2.04 Å (5 O), In at 2.13 Å (5 O), In at 2.30 Å (6 O)", "from_the_defect_Å": 3.77, "in_the_perfect_film": "In at 2.01 Å (5 O), In at 2.13 Å (6 O), In at 2.29 Å (6 O)", "moved_from_there_Å": 0.43, "spin_in_s,_p_and_d": {"r²SCAN": "0.006 0.073 0.000", "LAK": "0.006 0.079 0.000", "HSE06": "0.007 0.070 0.000"}, "isotropic_coupling_MHz": {"r²SCAN": -52.7, "LAK": -55.5, "HSE06": -54.1}, "principal_values_MHz": {"r²SCAN": [-38.2, -38.9, -81.0], "LAK": [-41.3, -42.0, -83.3], "HSE06": [-39.3, -40.3, -82.7]}}, {"nucleus": "¹⁷O of atom 156", "neighbours_(and_how_many_O_each_metal_has)": "Ga at 1.83 Å (2 O), In at 2.07 Å (5 O), In at 2.08 Å (5 O)", "from_the_defect_Å": 2.58, "in_the_perfect_film": "Ga at 1.84 Å (4 O), In at 2.02 Å (4 O), In at 2.09 Å (5 O)", "moved_from_there_Å": 0.38, "spin_in_s,_p_and_d": {"r²SCAN": "0.003 0.059 0.000", "LAK": "0.003 0.063 0.000", "HSE06": "0.003 0.057 0.000"}, "isotropic_coupling_MHz": {"r²SCAN": -24.4, "LAK": -28.6, "HSE06": -21.4}, "principal_values_MHz": {"r²SCAN": [-11.8, -12.1, -49.2], "LAK": [-16.1, -16.6, -53.1], "HSE06": [-9.2, -9.5, -45.6]}}, {"nucleus": "¹¹⁵In of atom 16", "neighbours": "O at 2.12, 2.13, 2.14, 2.14 and 2.15 Å; H at 2.07 Å; nearest metal Zn at 2.92 Å", "from_the_defect_Å": 2.07, "in_the_perfect_film": "O at 2.09, 2.13, 2.17, 2.19, 2.21 and 2.26 Å; nearest metal Ga at 2.99 Å", "moved_from_there_Å": 0.23, "spin_in_s,_p_and_d": {"r²SCAN": "0.004 0.010 0.007", "LAK": "0.004 0.010 0.006", "HSE06": "0.005 0.010 0.006"}, "isotropic_coupling_MHz": {"r²SCAN": 122, "LAK": 117, "HSE06": 135}, "principal_values_MHz": {"r²SCAN": [107, 109, 150], "LAK": [102, 104, 145], "HSE06": [120, 122, 165]}}, {"nucleus": "¹¹⁵In of atom 18", "neighbours": "O at 2.13, 2.14, 2.14, 2.17 and 2.21 Å; nearest metal In at 3.00 Å", "from_the_defect_Å": 2.62, "in_the_perfect_film": "O at 2.12, 2.13, 2.22, 2.23, 2.28 and 2.41 Å; nearest metal In at 3.13 Å", "moved_from_there_Å": 0.49, "spin_in_s,_p_and_d": {"r²SCAN": "0.004 0.005 0.003", "LAK": "0.002 0.004 0.003", "HSE06": "0.005 0.006 0.003"}, "isotropic_coupling_MHz": {"r²SCAN": 112, "LAK": 56, "HSE06": 135}, "principal_values_MHz": {"r²SCAN": [102, 102, 131], "LAK": [45, 46, 77], "HSE06": [123, 124, 158]}}, {"nucleus": "¹¹⁵In of atom 31", "neighbours": "O at 2.02, 2.03, 2.03 and 2.14 Å; nearest metal In at 3.35 Å", "from_the_defect_Å": 3.93, "in_the_perfect_film": "O at 2.00, 2.04, 2.05 and 2.10 Å; nearest metal Zn at 3.21 Å", "moved_from_there_Å": 0.16, "spin_in_s,_p_and_d": {"r²SCAN": "0.004 0.004 0.001", "LAK": "0.003 0.005 0.001", "HSE06": "0.003 0.004 0.001"}, "isotropic_coupling_MHz": {"r²SCAN": 111, "LAK": 89, "HSE06": 93}, "principal_values_MHz": {"r²SCAN": [106, 106, 122], "LAK": [84, 84, 100], "HSE06": [88, 88, 104]}}], "ESR_pattern's_standard_deviation_mT": {"whole": {"r²SCAN": 84.8, "LAK": 89.8, "HSE06": 87.3}, "without_the_nucleus_that_adds_most": {"r²SCAN": 23.3, "LAK": 18.9, "HSE06": 24.0}}, "run_times": ["r²SCAN single point with spin, and hyperfine couplings, in VASP (174 atoms): 3,465 s on 16 vCPUs (Intel Xeon).", "LAK single point with spin, and hyperfine couplings, in VASP (174 atoms): 1,561 s on 16 vCPUs (Intel Xeon).", "HSE06 single point with spin, and hyperfine couplings, in VASP (174 atoms): 4,535 s on 32 vCPUs (AMD EPYC)."]}